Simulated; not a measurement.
{"formula": "La3Ni2Ga2", "space_group": "Pbcm", "property": "electric field gradients and quadrupole couplings", "method": {"name": "r²SCAN", "program": "our DFT code", "known_error": "In our tests on 74 crystals, 83 quadrupole couplings of various elements lay typically 10% from the measured ones, and within 25% four times in five, though small ones can be far off."}, "notes": ["The gradients are for atoms at rest. Vzz is the tensor's principal value of largest size. A coupling is the size of eQVzz/h, for the isotope's tabulated quadrupole moment Q (Stone, IAEA, INDC(NDS)-0833, 2021). A site's number counts its element's sites in the structure's order.", "The gradient at Ni is less sure than the known error says. In our repeats of gradients over 0.3 × 10²¹ V/m² that passed our other checks, our DFT code's and VASP's sizes differed by over a quarter at 17 of 48 sites of Ni and 12 of 44 of Ir, against 4% of all others."], "caution": "Some of these results are doubtful; see the notes after them.", "structure": {"cell": {"a": 5.717, "b": 8.341, "c": 13.132}, "sites": [["La", "4d", 0.179, 0.253, 0.25], ["La", "8e", 0.3361, 0.5992, 0.5946], ["Ni", "8e", 0.1036, 0.5361, 0.0874], ["Ga", "4c", 0.1477, 0.25, 0], ["Ga", "4d", 0.3115, 0.6058, 0.25]], "relaxed_in": "r²SCAN", "starting_structure": "a calculated one from the Materials Project"}, "values": {"sites": {"La1": {"Vzz_1e21_V_per_m2": 6.64, "asymmetry": 0.39, "isotope": "139La", "quadrupole_coupling_size_MHz": 33.1, "highest_NQR_line_MHz": 6.98}, "La2": {"Vzz_1e21_V_per_m2": 12.2, "asymmetry": 0.6, "isotope": "139La", "quadrupole_coupling_size_MHz": 60.7, "highest_NQR_line_MHz": 12.5}, "Ni": {"Vzz_1e21_V_per_m2": 8.21, "asymmetry": 0.11, "isotope": "61Ni", "quadrupole_coupling_size_MHz": 32.2, "highest_NQR_line_MHz": 16.1}, "Ga1": {"Vzz_1e21_V_per_m2": -1.98, "asymmetry": 0.79, "Vzz_axis": "along b", "isotope": "69Ga", "quadrupole_coupling_size_MHz": 8.18, "highest_NQR_line_MHz": 4.5}, "Ga2": {"Vzz_1e21_V_per_m2": -0.97, "asymmetry": 0.14, "Vzz_axis": "along c", "isotope": "69Ga", "quadrupole_coupling_size_MHz": 4.03, "highest_NQR_line_MHz": 2.02}}}, "ground_state": {"method": "r²SCAN", "program": "our DFT code", "energy_above_hull_meV_per_atom": 9, "magnetic_order": "none"}, "notes_on_the_results": {"notes": ["By Löwdin's projections, Ga1's p orbital along the axis of Vzz holds 0.88 electrons, and the two across it 0.82 each on average; Ga2's p orbital along the axis of Vzz holds 0.87 electrons, and the two across it 0.81 each on average. These counts move charge from anions to cations, so they compare only between sites with like neighbours, and to about 0.03 electron. In our tests an imbalance of under 0.2 electron followed the gradient poorly.", "At La1, La2 and Ni, a coarser mesh of k-points may change the gradient by up to a quarter, or by 0.04 × 10²¹ V/m² where it is small."]}, "run_times": {"this_property": ["Our DFT code, r²SCAN single point with electric field gradients, 2 runs (28 atoms): 29 s (96 k-points) and 36 s (168 k-points) on 16 vCPUs (AMD EPYC).", "Our DFT code, r²SCAN single point (28 atoms, 150 k-points): 67 s on 16 vCPUs (AMD EPYC).", "Together these used 35 vCPU-minutes."]}}